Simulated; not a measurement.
{"formula": "In2GaTiBr6", "space_group": "P-1", "property": "band gap", "method": {"name": "HSE06, without phonons or spin–orbit coupling", "program": "dft", "known_error": "In our tests on 44 magnetic insulators of 3d metals, HSE06 missed the measured gap, mostly an edge of absorption, by 0.7 eV on average, and was usually too wide."}, "notes": ["The least direct gap is taken within one spin.", "HSE06's band edges were sought on its k-mesh, at points where the ground state's bands lie at or near their edges, and where its own levels pointed to a narrower gap. So a place that symmetry doesn't fix is usually taken from those bands, and is only rough.", "HSE06 can hold up moments and open a false gap in a compound that is really a metal, as many with one d electron or a mixed valence are.", "HSE06 with spin–orbit coupling isn't set up here for magnets.", "Spin–orbit coupling, which is left out, may change this gap.", "Coordinates of k are in the reciprocal axes of the conventional cell.", "The remaining notes are on the crystal's structure and ground state.", "r²SCAN+U+rVV10 can choose the wrong magnetic order, or give one to a crystal that really has none.", "A U can give moments to a compound with one d electron that really has none, as it does the metal SrVO₃, and VO₂, whose ions really pair.", "With a U, an order of the d orbitals can distort a crystal far more than it really does."], "caution": "The crystal's structure or ground state is in some doubt; see the notes after the results.", "structure": {"cell": {"a": 7.254, "b": 7.255, "c": 7.324, "alpha": 66.93, "beta": 66.82, "gamma": 67.29}, "sites": [["In", "2i", 0.2512, 0.2705, 0.255], ["Ga", "1a", 0, 0, 0], ["Ti", "1h", 0.5, 0.5, 0.5], ["Br", "2i", 0.1774, 0.6947, 0.3553], ["Br", "2i", 0.2962, 0.6434, 0.8206], ["Br", "2i", 0.3608, 0.179, 0.6962]], "relaxed_in": "r²SCAN+U+rVV10 (U = 1.4 eV on Ti)", "starting_structure": "a calculated one from the Alexandria database"}, "values": {"band_gap_eV": 2.07, "gap_type": "indirect", "valence_top_at": "near k = (0.54, 0.5, 0.39)", "conduction_bottom_at": "zone-boundary point k = (0.5, 0, 0)", "least_direct_gap_eV": 2.2, "least_direct_gap_at": "zone-boundary point k = (0.5, 0.5, 0.5)", "band_gap_with_spin_orbit_eV": null, "sizes_of_the_largest_moments_within_atomic_spheres_μB": {"Ti": 0.86}}, "ground_state": {"method": "r²SCAN+U+rVV10", "program": "dft", "energy_above_hull_meV_per_atom": 67, "band_gap_eV": 1.26, "magnetic_order": "ferromagnetic", "kind_of_order_is_decided_in_this_method": false}, "notes_on_the_results": {"notes": ["Both edges belong to the majority spin.", "The remaining notes are on the crystal's structure and ground state.", "The crystal's relaxation moved far from the starting structure.", "The crystal's relaxation began in space group R3 with 10 atoms in the primitive cell, and didn't keep that symmetry.", "The magnetic order is undecided, since the lowest states are too close to rank with confidence. The spins lie 7.3 Å or more apart and hardly couple, so they would be paramagnetic at all but the lowest temperatures.", "The gap depends on the order: in r²SCAN+U+rVV10 and on the same k-points, another state, with opposed spins and no net moment, has a gap that is 0.15 eV wider."]}, "run_times": {"this_property": ["HSE06 single point with band energies (10 atoms, 3×3×3 k-mesh, bands at 8 k-points, spin-polarised): 37 s on 16 vCPUs (AMD EPYC)."]}}